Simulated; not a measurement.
{"formula": "Zn4SeS3", "space_group": "R3m", "property": "point defect", "of": {"defect": "S on Se's site"}, "method": {"name": "r²SCAN supercell at one k-point, searched from several starting structures in PBEsol, corrected for its size, and set against HSE06's band edges", "program": "VASP 6.6.1, with our DFT code for the band edges and the permittivity, and pydefect 0.10.1 for the correction", "known_error": "This sort of defect wasn't checked systematically, but donors' levels deeper than 0.1 eV were 0.4 eV from measured ones on average, and anion vacancies' 0.6 eV; formation energies were 0.5 eV off for Schottky and Frenkel pairs, nearly all in halides, and a like calculation of neutral oxygen vacancies was 0.8 eV off."}, "notes": ["The remaining notes are on the crystal's structure and ground state.", "The gap in r²SCAN is typically 20 to 30% too narrow, by our tests."], "caution": "Some of these results are doubtful; see the notes after them.", "values": {"host_band_gap_eV": 2.72, "stable_charges": [0], "transition_levels": [], "formation_energy_with_fermi_level_at_valence_band_top_eV": {"+1": 0.4, "0": -0.09}, "formation_energy_with_fermi_level_in_mid_gap_eV": -0.09, "growth_for_these_energies": {"favours_the_defect": "most", "chemical_potentials_from_elements_at_0_K_eV": {"S": -1.96, "Se": -1.7}, "in_equilibrium_with": ["the phases into which the crystal would decompose, in its place", "solid ZnS from the Materials Project"]}}, "structure": {"cell": {"a": 3.859, "c": 37.837}, "sites": [["Zn", "3a", 0, 0, 0], ["Zn", "3a", 0, 0, 0.2445], ["Zn", "3a", 0, 0, 0.4963], ["Zn", "3a", 0, 0, 0.748], ["Se", "3a", 0, 0, 0.3092], ["S", "3a", 0, 0, 0.0615], ["S", "3a", 0, 0, 0.558], ["S", "3a", 0, 0, 0.8097]], "relaxed_in": "r²SCAN", "starting_structure": "a calculated one from the Alexandria database"}, "ground_state": {"method": "r²SCAN", "program": "our DFT code", "energy_above_hull_meV_per_atom": 10, "magnetic_order": "none"}, "notes_on_the_results": {"notes": ["Charges from +2 to −2 were calculated, in a supercell of 56 atoms whose images lie 10.2 Å apart. There, at one mean-value k-point, away from Γ, VASP relaxed 13 defect structures with PBEsol, and then, with r²SCAN, the best at each charge that the defect held. A relaxation stops, often at its first step in the second functional, once it is predicted to gain under 4 meV more in the first or 8 meV in the second, and that gain is counted. One that runs out of steps may have up to 50 meV left. The size correction (after Kumagai and Oba) uses a static permittivity of 8.8.", "Aligned by the mean electrostatic potential, HSE06's valence-band top lies 0.37 eV below r²SCAN's, and its conduction-band bottom 0.21 eV above r²SCAN's, whose gap is 2.14 eV with the supercell's settings. Unless it is said below, a deep level stays put while those edges move, so its depth changes by that edge's shift.", "The defect is neutral at every Fermi level, with no level in the gap. No positive state was found to be stable in the gap (though the crossing (+1/0) lies only 0.48 eV inside the valence band).", "At a charge of 0, it has 4 Zn at 2.31 to 2.36 Å, where Se had 4 Zn at 2.41 to 2.45 Å.", "These energies put the crystal 10 meV per atom above its competing phases of other formulas, which is within the functional's error, so it is taken as level with them, which narrows the chemical potentials' range or fixes them.", "With the Fermi level at the valence-band top, the formation energy is 1.40 eV at a charge of +2. By these runs that charge is never stable, and in a larger cell the defect may not keep it.", "When neutral it costs about nothing, so it mixes freely with the host.", "At a charge of +1, where it isn't stable, the last carriers may be the band's own, which only so small a cell holds near the defect. An electron that might trap itself beside it wasn't sought. Only the nearest neighbours are listed, so longer bonds may be left out. HSE06 often makes so wide a gap too narrow, by a few tenths of an eV or, in the widest, by over 2 eV, so levels may lie further from one edge or both than is given, and one just inside the true gap may be missed. The edges' error also passes into the formation energies of charged states, and of those with a shallow or localised carrier."]}, "run_times": {"this_property": ["Our DFT code, r²SCAN single point (8 atoms, 100 k-points): 6 s on 4 vCPUs (AMD EPYC).", "Our DFT code, HSE06 single point (8 atoms, 100 k-points): 10 min on 16 vCPUs (AMD EPYC).", "Our DFT code, r²SCAN single point with band energies (8 atoms, 128 k-points, bands at 4 k-points): 7 s on 4 vCPUs (Intel Xeon 6975P-C).", "Our DFT code, r²SCAN DFPT Γ-point phonons, permittivity and Born charges with their ground state (8 atoms, 98 k-points, 392-point k-mesh for the density and further k-points of its own for the field's response): 34 s on 16 vCPUs (AMD EPYC).", "pydefect, finite-size charge corrections, 14 runs: 2 to 3 s each on 4 vCPUs (AMD EPYC), summing to 36 s.", "Its runs, timed or not, include those on the perfect crystal, and any on an element, but not those behind its hull of competing phases."]}}